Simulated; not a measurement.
{"formula": "BiIn2MoO8", "space_group": "Cmmm", "property": "optical response and colour of a metal", "method": {"name": "r²SCAN", "program": "dft", "known_error": "In our tests on 21 metals, its reflectance near 633 nm missed the measured one by 4 percentage points in the median, but by 19 to 28 in copper, TiN and AuAl₂, and in an earlier test by 38 in VN."}, "notes": ["The spectrum is that of independent particles, without local fields or spin–orbit coupling. The free electrons' damping isn't calculated, but taken as 0.1 eV. The transitions between bands are smeared by 0.1 eV, and their lifetimes, which would smooth peaks and dips, are left out.", "A reflectance is a flat surface's at normal incidence, and the colour is that of its mirror reflection in daylight. They and ε are means over polarisations. The film is free-standing and has that mean ε, and the sunlight is AM1.5G. The sphere is far smaller than the wavelength, and a value for a range is a mean over photon energy.", "Correlation, which makes the electrons of a narrow d band heavier, is left out, so the real plasma energies are probably lower.", "The lowest plasmon is taken as the first energy at which ε₁ rises through zero with an ε₂ under 2, or under 5 if that zero is sharp. The strongest peak of energy loss can lie far higher."], "values": {"unscreened_plasma_energy_of_free_electrons_eV": 2.88, "least_unscreened_plasma_energy_over_polarisations_eV": 0.11, "polarisation_of_plasmon_and_onset": "along c", "lowest_plasmon_eV": 1.35, "interband_onset_eV": 1.5, "width_of_clear_window_above_plasmon_eV": 0.15, "reflectance_percent": {"450 nm": 23, "550 nm": 18, "633 nm": 16, "650 nm": 16}, "permittivity_at_633_nm": {"ε1": 5.1, "ε2": 1.5}, "interband_ε2": {"0.5 eV": 0.0, "0.75 eV": 0.0, "1 eV": 0.0, "1.25 eV": 0.05, "1.5 eV": 0.49, "2 eV": 1.4, "3 eV": 2.9, "5 eV": 2.1}, "colour_CIELAB": {"L*": 50, "a*": 1, "b*": -8, "C*": 8}, "sunlight_absorbed_by_an_opaque_piece_percent": 72, "daylight_through_a_10_nm_film_percent": 79, "width_of_hyperbolic_range_eV": 0.99, "absorption_of_a_small_sphere_in_water_um2_per_um3": {"400 to 700 nm": 6.0, "700 to 1350 nm": 13}, "mean_interband_ε2_from_800_to_2500_nm": 0.08}, "structure": {"cell": {"a": 6.781, "b": 6.953, "c": 6.581}, "sites": [["Bi", "2a", 0, 0, 0], ["In", "4l", 0, 0.5, 0.2589], ["Mo", "2d", 0, 0, 0.5], ["O", "4g", 0.312, 0, 0], ["O", "4h", 0.2844, 0, 0.5], ["O", "8n", 0, 0.1862, 0.2826]], "relaxed_in": "r²SCAN", "starting_structure": "a calculated one from the Alexandria database"}, "ground_state": {"method": "r²SCAN", "program": "dft", "energy_above_hull_meV_per_atom": 104, "magnetic_order": "none"}, "notes_on_the_results": {"notes": ["The free electrons' plasma energy is 2.88 eV (3.2 along a, 0.1 along b and 3.8 along c). The plasmon is given for light polarised along c, where the crystal conducts best. With the transitions between bands, the lowest plasmon lies at 1.35 eV, where that polarisation's ε₁ rises through zero and ε₂, with the free electrons' part, is 0.92. By axis, the lowest plasmons are: 1.19 eV along a, none under 8 eV along b and 1.35 eV along c.", "Up to 8 eV, the mean ε₂ of the transitions between bands has local peaks of 8.1 at 3.7 eV and 4.1 at 6.8 eV. For light polarised along c, the ε₂ of the transitions between bands first reaches 1 at 1.50 eV. It stays under 1 from the plasmon up to 1.50 eV, which is a clear window of 0.15 eV.", "At 633 nm, depending on the polarisation, it reflects 17% along a, 19% along b and 14% along c, a contrast of 6 points by the unrounded values.", "Between 0.5 and 5 eV, a small sphere of it in water absorbs with its most prominent peak at 1.16 eV, where its cross-section for each volume is 45 μm² per μm³ and ε is −3.4 + 0.95i for the polarisation that absorbs most. The sphere's plasmon needs ε₁ near −3.5 and a small ε₂.", "From 0.3 eV, the lowest energy that is looked at, to 1.29 eV the crystal is hyperbolic: ε₁ is negative for one polarisation and positive for another, and in both larger in size than ε₂. The loss matters least at 0.82 eV, where ε is −8.3 + 1.8i along a, 5.4 + 0.00i along b and −15 + 2.6i along c. Its upper end is set by the negative ε₁, and just beyond it ε is −0.77 + 0.86i along c."]}, "run_times": {"this_property": ["r²SCAN single point with independent-particle optics (12 atoms, 392 k-points, 196-point k-mesh for the optics, 107 bands, k·p interpolation between the k-points): 53 s on 4 vCPUs (AMD EPYC)."]}}